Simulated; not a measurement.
{"formula": "Li2CoF5", "space_group": "C2/c", "property": "effective masses", "method": {"name": "r²SCAN+U without spin–orbit coupling or phonons, as the bare bands' conductivity masses, averaged over each edge's carriers at 300 K", "program": "The DFT code and BoltzTraP2 26.3.1"}, "notes": ["A carrier's mass is the harmonic mean over directions.", "The distance to the next band is the least at one k-point, among the states within 0.1 eV of the edge.", "The moments are held in their order, which a real crystal may have lost at 300 K. Another order, even of nearly the same energy, can halve or double a heavy mass.", "Values are capped at 50 mₑ. A heavier mass is only rough, and the interpolation's noise can make it far too light.", "These masses can depend strongly on the U, and with the same U two codes differed by a quarter in one of our tests. Real carriers in such a crystal may hop as small polarons, which are left out.", "The remaining notes are on the crystal's structure and ground state.", "In our tests on five chlorides and bromides, the gap in r²SCAN with a U was up to 1.5 eV too narrow. We have tested no fluoride, whose gap may be several eV too narrow.", "r²SCAN+U can choose the wrong magnetic order, or give one to a crystal that really has none."], "caution": "Some of these results are doubtful; see the notes after them.", "structure": {"cell": {"a": 9.872, "b": 5.053, "c": 7.062, "beta": 112.16}, "sites": [["Li", "8f", 0.1299, 0.483, 0.2244], ["Co", "4a", 0, 0, 0], ["F", "4e", 0, 0.8194, 0.25], ["F", "8f", 0.0831, 0.3281, 0.452], ["F", "8f", 0.1824, 0.14, 0.1445]], "relaxed_in": "r²SCAN+U (U = 2.3 eV on Co)", "starting_structure": "a guess, made by putting other elements into another crystal's structure, and relaxing or resizing it with learned potentials"}, "values": {"electron_mass_mₑ": "over 50", "electron_masses_by_direction_mₑ": {"at 2° from [101]": "over 50", "along b": "over 50", "at 18° from [10−1]": "over 50"}, "electron_density_of_states_mass_mₑ": 38, "effective_density_of_conduction_states_at_300_K_per_cm3": 5.9e+21, "distance_to_the_next_conduction_band_of_its_spin_eV": 0.0, "hole_mass_mₑ": 25, "hole_masses_by_direction_mₑ": {"along b": 11, "along [101]": 42, "at 20° from [10−1]": "over 50"}, "hole_density_of_states_mass_mₑ": 17, "effective_density_of_valence_states_at_300_K_per_cm3": 1.8e+21, "distance_to_the_next_valence_band_of_its_spin_eV": 0.0}, "ground_state": {"method": "r²SCAN+U", "program": "dft", "energy_above_hull_meV_per_atom": 4, "magnetic_order": "antiferromagnetic"}, "notes_on_the_results": {"notes": ["Electrons: 150 mₑ at 2° from [101], 370 along b and 1300 at 18° from [10−1], with a harmonic mean of 290. Their density-of-states mass, with all bands and valleys, is 38.1 mₑ. At the edge's own wavevector, the next band of its spin lies 0.03 eV higher. Among the states within 0.1 eV of the edge, that vertical distance falls to zero.", "Holes: 10.6 mₑ along b, 41.6 along [101] and 680 at 20° from [10−1], with a harmonic mean of 25.0. Their density-of-states mass, with all bands and valleys, is 17.0 mₑ. At the edge's own wavevector, the next band of its spin lies 0.06 eV lower. Among the states within 0.1 eV of the edge, that vertical distance falls to zero.", "The magnetic cell is twice as large as the crystal's primitive cell. That folds the bands, so the next band can be the same one, brought from another wavevector."], "on_the_method": {"known_error": "We have no test on magnets or on bands as narrow as its electrons' and holes', whose masses depend strongly on the functional and the U, and whose real carriers often hop as small polarons."}}, "run_times": {"this_property": ["r²SCAN+U single point with band energies, 4 runs (32 atoms, 120 k-points, spin-polarised): from 19 s (bands at 52 k-points) to 75 s (bands at 320 k-points) on 16 vCPUs (AMD EPYC), summing to 2.9 min.", "BoltzTraP2, band interpolation and Boltzmann transport (32 atoms, 18 bands, 119 irreducible k-points): 7 s on 4 vCPUs (AMD EPYC).", "Together these used 47 vCPU-minutes."]}}